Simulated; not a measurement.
{"formula": "LiSr2ReO6", "space_group": "Fm-3m", "property": "phonon spectrum", "method": {"name": "harmonic phonons by finite displacements in r²SCAN", "program": "Our DFT code for the forces and phonopy 4.13 for the interpolation, with our own scripts for the force constants and sums", "known_error": "In our tests of r²SCAN, 11 of 136 crystals with a measured structure had an imaginary mode, and in 7 crystals whose lowest mode was at 20i to 73i cm⁻¹, VASP's lay within 9 cm⁻¹ of it."}, "notes": ["The force constants are from frozen waves at 6 distinct wavevectors, on a superlattice that is at least 15 Å across.", "The LO–TO splitting is from Born charges and ε∞ found by perturbation theory in our DFT code with r²SCAN.", "The zone's boundary is listed only where a wave doubles the cell.", "The dispersion's lines are in the reciprocal axes of the conventional cell, and run from Γ up to the wave that doubles the primitive cell. A point with * is interpolated, which is least sure for the lowest branches, and can make a real mode imaginary. At ζ = 0 the longitudinal modes have their shift for that direction.", "A negative frequency is an imaginary one.", "The values leave out spin–orbit coupling.", "The remaining notes are on the crystal's structure and ground state.", "A real form can lie above another if it is made at high pressure or temperature. DFT can also misrank two forms, as r²SCAN puts rutile above anatase, and hcp Co above bcc.", "The gap in r²SCAN is typically 20 to 30% too narrow, by our tests."], "caution": "Some of these results are doubtful; see the notes after them.", "values": {"has_imaginary_modes": true, "most_imaginary_frequency_cm-1": -112, "most_imaginary_at": "Γ", "highest_frequency_cm-1": 852, "optical_frequencies_at_gamma_cm-1": [-112, -112, -112, 110, 110, 110, 123, 123, 123, 195, 195, 195, 297, 297, 297, 376, 376, 376, 466, 466, 466, 620, 620, 679, 679, 679, 852], "frequencies_at_zone_boundary_cm-1": {"X": [-88, 69, 69, 89, 90, 90, 122, 122, 131, 169, 203, 203, 216, 216, 248, 315, 315, 322, 413, 413, 424, 424, 459, 487, 631, 677, 677, 700, 751, 837], "L": [57, 57, 80, 96, 101, 101, 113, 113, 116, 116, 136, 140, 150, 246, 246, 348, 348, 371, 371, 386, 437, 445, 445, 503, 625, 625, 673, 673, 792, 843]}, "dispersion_cm-1": {"(ζ, 0, 0)": {"ζ = 0": [-112, -112, -112, 0, 0, 0, 110, 110, 123, 123, 123, 154, 195, 195, 195, 297, 297, 367, 376, 376, 466, 466, 466, 481, 620, 620, 679, 679, 773, 852], "ζ = 1/2": [-101, 55, 55, 90, 90, 96, 103, 103, 107, 118, 118, 166, 218, 218, 225, 313, 313, 343, 385, 385, 452, 452, 467, 477, 625, 655, 678, 678, 769, 846], "ζ = 1": [-88, 69, 69, 89, 90, 90, 122, 122, 131, 169, 203, 203, 216, 216, 248, 315, 315, 322, 413, 413, 424, 424, 459, 487, 631, 677, 677, 700, 751, 837]}, "(ζ, ζ, 0)": {"ζ = 0": [-112, -112, -112, 0, 0, 0, 110, 110, 123, 123, 123, 154, 195, 195, 195, 297, 297, 367, 376, 376, 466, 466, 466, 481, 620, 620, 679, 679, 773, 852], "ζ = 1/2": [58, 66, 78, 90, 93, 106, 107, 111, 115, 122, 131, 157, 184, 241, 260, 322, 325, 377, 380, 393, 420, 447, 472, 481, 625, 647, 673, 682, 780, 842], "ζ = 1": [-88, 69, 69, 89, 90, 90, 122, 122, 131, 169, 203, 203, 216, 216, 248, 315, 315, 322, 413, 413, 424, 424, 459, 487, 631, 677, 677, 700, 751, 837]}, "(ζ, ζ, ζ)": {"ζ = 0": [-112, -112, -112, 0, 0, 0, 110, 110, 123, 123, 123, 154, 195, 195, 195, 297, 297, 367, 376, 376, 466, 466, 466, 481, 620, 620, 679, 679, 773, 852], "ζ = 1/4*": [-68, -39, -39, 48, 48, 91, 103, 114, 114, 118, 118, 153, 180, 229, 229, 316, 316, 372, 372, 377, 449, 457, 457, 494, 629, 629, 673, 673, 782, 848], "ζ = 1/2": [57, 57, 80, 96, 101, 101, 113, 113, 116, 116, 136, 140, 150, 246, 246, 348, 348, 371, 371, 386, 437, 445, 445, 503, 625, 625, 673, 673, 792, 843]}}, "density_of_states": {"bin_width_cm-1": 50, "percent_of_modes": [1, 15, 16, 7, 6, 2, 7, 8, 7, 8, 0, 0, 5, 9, 0, 3, 3, 0], "percent_imaginary": 2.2}, "mean_frequency_cm-1": null, "zero_point_energy_meV_per_atom": null, "vibrational_entropy_J_per_K_mol_atoms": null, "isochoric_heat_capacity_J_per_K_mol_atoms": null}, "structure": {"cell": {"a": 7.848}, "sites": [["Li", "4a", 0, 0, 0], ["Sr", "8c", 0.25, 0.25, 0.25], ["Re", "4b", 0.5, 0.5, 0.5], ["O", "24e", 0.2618, 0, 0]], "relaxed_in": "r²SCAN", "starting_structure": "a calculated one from the Materials Project"}, "ground_state": {"method": "r²SCAN", "program": "our DFT code", "energy_above_hull_meV_per_atom": 7, "magnetic_order": "none"}, "notes_on_the_results": {"notes": ["There are imaginary modes at 3 of the 6 wavevectors that were calculated. The lowest calculated mode is 112i cm⁻¹ at Γ. It has 100% of its kinetic energy on O. O moves furthest. So the crystal would distort at 0 K, unless zero-point motion prevents it. Heat can make such a structure stable, which harmonic phonons can't show.", "The optical frequencies at Γ are without the shift of the longitudinal modes, which takes none above the highest.", "The sums over the modes don't count as values, since they need every mode to be real. With every imaginary mode, which is 2.2% of all, taken as a real one of the same size, the sums over the zone give a mean frequency of 326 cm⁻¹, a zero-point energy of 60.7 meV per atom, and at 298 K an entropy of 24.5 and a heat capacity of 19.6 J/(K·mol of atoms). The lowest gap in the spectrum runs from 260 to 297 cm⁻¹.", "The remaining notes are on the crystal's structure and ground state.", "The crystal lies 7 meV per atom above another structure of this formula, one from the Materials Project in space group I4/m."]}, "run_times": {"this_property": ["Our DFT code, r²SCAN single point, 5 runs (10 atoms, 256 k-points): 5 to 26 s each on 4 vCPUs, summing to 79 s.", "Our DFT code, r²SCAN single point, 20 runs: from 11 s (20 atoms, 128 k-points) to 39 s (40 atoms, 64 k-points) on 16 vCPUs, summing to 7.7 min.", "Our DFT code, r²SCAN DFPT permittivity and Born charges with their ground state (10 atoms, 5×5×5 k-mesh, further k-points of its own for the field's response): 12 s on 4 vCPUs (AMD EPYC).", "phonopy, phonon spectrum and thermal properties from given force constants (10 atoms): 2 s on 4 vCPUs (Intel Xeon).", "phonopy, phonon density of states from given force constants (10 atoms): 2 s on 4 vCPUs (Intel Xeon).", "phonopy, phonon dispersion from given force constants (10 atoms): 1 s on 4 vCPUs (Intel Xeon).", "Together these used 2.2 vCPU-hours."]}}